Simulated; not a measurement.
{"formula": "AgSb2Te3", "space_group": "Immm", "property": "Bader charges", "method": {"name": "r²SCAN+rVV10, with Bader's analysis of the density", "program": "our DFT code", "known_error": "In our tests on over 100 crystals, our DFT code's and VASP's mean charges of an element differed by 0.01 e in the median, and by about 0.3 e at most, in perchlorates, where our DFT code's match a calculation with all the electrons."}, "notes": ["Sites are numbered by element in the order of the structure's list, and are given only where an element's atoms differ by 0.05 e or more.", "A Bader charge is not an oxidation state: in a salt it's usually smaller, and in an alloy it also counts how the atoms share the space.", "Our own script averages the atoms' charges, and gives any maximum of the density on a bond between two like atoms of a non-metal or metalloid to those atoms.", "Electrons between the atoms, as in an electride, count as an atom's unless the density has a maximum there.", "The values leave out spin–orbit coupling."], "structure": {"cell": {"a": 4.357, "b": 6.196, "c": 12.819}, "sites": [["Ag", "2a", 0, 0, 0], ["Sb", "4i", 0, 0, 0.3308], ["Te", "2d", 0.5, 0, 0.5], ["Te", "4j", 0.5, 0, 0.1617]], "relaxed_in": "r²SCAN+rVV10", "starting_structure": "a calculated one from the Alexandria database"}, "values": {"mean_charges_e": {"Ag": 0.2, "Sb": 0.43, "Te": -0.35}, "charges_of_unlike_sites_e": {"Te1": -0.4, "Te2": -0.33}, "mean_basin_volumes_Å3": {"Ag": 21.6, "Sb": 26.6, "Te": 32.7}}, "ground_state": {"method": "r²SCAN+rVV10", "program": "our DFT code", "energy_above_hull_meV_per_atom": 61, "magnetic_order": "none"}, "run_times": {"this_property": ["Our DFT code, r²SCAN+rVV10 single point with Bader charges (6 atoms, 540 k-points): 29 s on 4 vCPUs (AMD EPYC)."]}}